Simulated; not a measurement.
{"formula": "Sr2Ag6Zn", "space_group": "P-3m1", "property": "relaxed structure and formation energy", "method": {"name": "r²SCAN", "program": "dft", "known_error": "On alloys and other crystals with few anions or none in our tests, it missed measured formation enthalpies by 0.05 eV per atom and volumes by 1.5% on average. Its competing phases and elements may have used any of our builds. Put on one zero, their energies agreed within 0.13 meV per atom in nine of ten, but about one magnetic run in fifty ended in another state."}, "notes": ["A learned potential took the relaxation's first steps, and DFT finished it. No distortion of lower symmetry was looked for, except any that an order of spins or orbitals brings, so the crystal may be unstable against one.", "The hull is built from a list of measured and predicted phases of these elements, in the same method. Most of those were relaxed by a learned potential and then loosely by DFT, which in a few left the potential's cell as it was.", "In our tests the cohesive energies of 22 transition metals missed by 0.4 eV per atom on average, and a compound carries its elements' errors in proportion.", "The states at the Fermi level are averaged over about 0.1 eV.", "The formation energy is relative to fcc Sr (ferromagnetic in r²SCAN, unlike the real metal; the moments lower that metal by about 8 meV per Sr atom), fcc Ag and hcp Zn.", "Our list of phases has no other structure of this formula, so none was compared."], "structure": {"cell": {"a": 6.079, "c": 6.207}, "sites": [["Sr", "2d", "1/3", "2/3", 0.1533], ["Ag", "6i", 0.1736, 0.8264, 0.6748], ["Zn", "1a", 0, 0, 0]], "relaxed_in": "r²SCAN", "before_relaxation": {"source": "a calculated one from the Alexandria database", "space_group": "P-3m1", "cell": {"a": 6.215, "c": 6.141}, "sites": [["Sr", "2d", "1/3", "2/3", 0.1605], ["Ag", "6i", 0.1747, 0.8253, 0.6766], ["Zn", "1a", 0, 0, 0]]}}, "values": {"formation_energy_eV_per_atom": -0.173, "energy_above_hull_meV_per_atom": 58, "cohesive_energy_eV_per_atom": 2.65, "band_gap_eV": 0.0, "states_at_fermi_level_per_eV_per_atom": 0.32, "unenhanced_sommerfeld_coefficient_mJ_per_K2_per_mol_of_atoms": 0.76, "density_g_per_cm3": 7.42, "volume_Å3_per_atom": 22.08, "magnetic_order": "none", "dimensions_of_bonding": 3, "is_polar": false, "nearest_neighbours_Å": {"Ag–Zn": 2.72, "Sr–Ag": 3.22}, "neighbours": {"Sr": "12 Ag (6 at 3.22, 3 at 3.41 and 3 at 3.65 Å), 3 Zn at 3.64 Å and 3 Sr at 3.99 Å", "Ag": "1 Zn at 2.72 Å, 6 Ag (2 at 2.84, 2 at 2.91 and 2 at 3.17 Å) and 4 Sr (2 at 3.22, 1 at 3.41 and 1 at 3.65 Å)", "Zn": "6 Ag at 2.72 Å and 6 Sr at 3.64 Å [icosahedron]"}, "lowest_mixture_of_other_formulas": [{"formula": "Sr2Ag6Zn3", "space_group": "R-3c", "share_of_atoms": 0.407, "formation_energy_eV_per_atom": -0.226, "structure_is_by_analogy": true}, {"formula": "SrAg5", "space_group": "P6/mmm", "share_of_atoms": 0.296, "formation_energy_eV_per_atom": -0.181, "structure_is_from": "the Materials Project"}, {"formula": "SrAg2", "space_group": "Imma", "share_of_atoms": 0.296, "formation_energy_eV_per_atom": -0.287, "structure_is_from": "the Materials Project"}], "energy_above_that_mixture_meV_per_atom": 58}, "notes_on_the_results": {"notes": ["No lower state came from starting with parallel spins."]}, "run_times": {"relaxation_and_ground_state": ["The learned potential PET-MAD, first guess at the structure, which DFT may not use (9 atoms): 11 s on 4 vCPUs (Intel Xeon).", "r²SCAN single point, 5 runs (9 atoms): from 12 s (4×4×4 k-mesh, spin-polarised) to 28 s (486 k-points) on 4 vCPUs (Intel Xeon), summing to 99 s.", "r²SCAN relaxation (9 atoms, 180 k-points, 5 steps): 30 s on 4 vCPUs (Intel Xeon).", "r²SCAN relaxation (9 atoms, 486 k-points, 5 steps): 11 s on 16 vCPUs (AMD EPYC).", "r²SCAN single point with band energies (9 atoms, 336 k-points, bands at 131 k-points): 11 s on 16 vCPUs (AMD EPYC).", "Together these used 15 vCPU-minutes."]}}